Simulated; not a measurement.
{"formula": "Cu2P7", "space_group": "C2/m", "property": "relaxed structure and formation energy", "method": {"name": "r²SCAN", "program": "dft", "known_error": "On compounds other than oxides and halides in our tests, it missed measured formation enthalpies by 0.06 eV per atom and volumes by 1.6% on average. Its competing phases and elements may have used any of our builds. Put on one zero, their energies agreed within 0.13 meV per atom in nine of ten, but about one magnetic run in fifty ended in another state."}, "notes": ["A learned potential took the relaxation's first steps, and DFT finished it. No distortion of lower symmetry was looked for, except any that an order of spins or orbitals brings, so the crystal may be unstable against one.", "The hull is built from a list of measured and predicted phases of these elements, in the same method. Most of those were relaxed by a learned potential and then loosely by DFT, which in a few left the potential's cell as it was.", "In our tests the cohesive energies of 22 transition metals missed by 0.4 eV per atom on average, and a compound carries its elements' errors in proportion.", "A label such as Cu1 counts that element's sites, in the structure's order.", "The formation energy is relative to fcc Cu and black P (measured enthalpies usually start from red P or else from white P, which lies higher).", "Our list of phases has no other structure of this formula, so none was compared."], "structure": {"cell": {"a": 12.646, "b": 7.243, "c": 14.646, "beta": 107.51}, "sites": [["Cu", "4i", 0.0337, 0, 0.3557], ["Cu", "4i", 0.1562, 0, 0.9669], ["Cu", "4i", 0.2813, 0, 0.5732], ["Cu", "4i", 0.3809, 0, 0.2061], ["P", "4i", 0.1042, 0, 0.796], ["P", "4i", 0.2233, 0, 0.4074], ["P", "4i", 0.3462, 0, 0.0442], ["P", "4i", 0.472, 0, 0.6445], ["P", "8j", 0.0192, 0.2538, 0.5781], ["P", "8j", 0.0924, 0.2646, 0.0181], ["P", "8j", 0.1195, 0.3425, 0.1692], ["P", "8j", 0.2017, 0.2422, 0.6225], ["P", "8j", 0.2053, 0.2346, 0.7758]], "relaxed_in": "r²SCAN", "before_relaxation": {"source": "a calculated one from the Materials Project", "space_group": "C2/m", "cell": {"a": 12.635, "b": 7.232, "c": 14.622, "beta": 107.55}, "sites": [["Cu", "4i", 0.0336, 0, 0.3559], ["Cu", "4i", 0.1561, 0, 0.9673], ["Cu", "4i", 0.2817, 0, 0.5738], ["Cu", "4i", 0.3807, 0, 0.2061], ["P", "4i", 0.1047, 0, 0.7959], ["P", "4i", 0.2236, 0, 0.4074], ["P", "4i", 0.3464, 0, 0.0439], ["P", "4i", 0.4724, 0, 0.6444], ["P", "8j", 0.0194, 0.2542, 0.578], ["P", "8j", 0.0923, 0.2651, 0.0183], ["P", "8j", 0.1196, 0.3426, 0.1693], ["P", "8j", 0.2016, 0.2427, 0.6226], ["P", "8j", 0.2054, 0.2343, 0.7757]]}}, "values": {"formation_energy_eV_per_atom": -0.154, "energy_above_hull_meV_per_atom": 0, "cohesive_energy_eV_per_atom": 3.65, "band_gap_eV": 0.8, "gap_is_direct": true, "least_direct_gap_eV": 0.8, "density_g_per_cm3": 3.57, "volume_Å3_per_atom": 17.77, "magnetic_order": "none", "dimensions_of_bonding": 3, "is_polar": false, "nearest_neighbours_Å": {"P–P": 2.18, "Cu–P": 2.25}, "neighbours": {"Cu1, Cu2 and Cu4": "4 P at 2.26 to 2.41 Å [CuP₄, with angles of 99 to 143°]", "Cu3": "4 P (2 at 2.25 and 2 at 2.32 Å) [CuP₄ tetrahedron, angles 103 to 115°]", "P1, P2, P3 and P4": "2 P at 2.18 to 2.20 Å and 2 Cu at 2.28 to 2.41 Å", "P5, P6, P8 and P9": "3 P at 2.18 to 2.24 Å and 1 Cu at 2.25 to 2.29 Å", "P7": "3 P (1 at 2.19, 1 at 2.21 and 1 at 2.28 Å)"}, "shortest_distances_of_other_pairs_Å": {"Cu–Cu": 3.74}, "lowest_mixture_of_other_formulas": [{"formula": "Cu3P11", "space_group": "Cm", "share_of_atoms": 0.933, "formation_energy_eV_per_atom": -0.128, "structure_is_by_analogy": true}, {"formula": "CuP2", "space_group": "P2_1/c", "share_of_atoms": 0.067, "formation_energy_eV_per_atom": -0.169, "structure_is_from": "the Materials Project"}], "energy_above_that_mixture_meV_per_atom": -23}, "notes_on_the_results": {"notes": ["Through its 4 P, each Cu shares corners with 2 Cu (Cu–P–Cu 108 to 151°).", "The relaxed crystal is itself among the listed phases, one from the Materials Project, and the Materials Project or the COD lists a sample in its space group.", "No moments survive from a start with parallel spins.", "The band gap is direct, at Γ.", "At its size, the gap in r²SCAN is typically 20 to 40% too narrow, by our tests, and can be under half the real one."]}, "run_times": {"relaxation_and_ground_state": ["The learned potential PET-MAD, first guess at the structure, which DFT may not use (36 atoms): 19 s on 4 vCPUs (AMD EPYC).", "r²SCAN single point, 3 runs (36 atoms): from 10 s (64 k-points) to 20 s (120 k-points) on 16 vCPUs (AMD EPYC), summing to 42 s.", "r²SCAN relaxation (36 atoms, 32 k-points, 7 steps): 17 s on 16 vCPUs (AMD EPYC).", "r²SCAN single point with band energies, 2 runs (36 atoms, 50 k-points): 13 s (bands at 5 k-points) and 31 s (bands at 77 k-points) on 16 vCPUs (AMD EPYC).", "Together these used 29 vCPU-minutes."]}}